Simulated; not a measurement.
{"formula": "KCdSb", "space_group": "P4/nmm", "property": "point defect", "of": {"defect": "O on Sb's site"}, "method": {"name": "HSE06 supercell at one k-point, with the atoms held where r²SCAN+rVV10 left them after a search in PBEsol, and corrected for its size", "program": "VASP 6.6.1, with our DFT code for the band gap and the permittivities, and pydefect 0.10.1 for the correction", "known_error": "Twenty donors' levels were 0.13 eV from measured ones on average, but the eight deeper than 0.1 eV were 0.3 off and the worst 1.2; those tests had no host whose gap r²SCAN closes."}, "notes": ["A shallow level's depth isn't the hybrid's own, since the model takes its mass and permittivity from the study in r²SCAN.", "The remaining notes are on the crystal's structure and ground state.", "A real form can lie above another if it is made at high pressure or temperature. DFT can also misrank two forms, as r²SCAN puts rutile above anatase, and hcp Co above bcc."], "caution": "Some of these results are doubtful; see the notes after them.", "values": {"host_band_gap_eV": 0.37, "stable_charges": [1, 0], "transition_levels": [{"charges": "+1/0", "above_valence_band_eV": 0.36, "below_conduction_band_eV": 0.01, "kind": "shallow donor"}]}, "structure": {"origin_choice": 2, "cell": {"a": 4.786, "c": 8.218}, "sites": [["K", "2c", 0.25, 0.25, 0.3431], ["Cd", "2a", 0.75, 0.25, 0], ["Sb", "2c", 0.25, 0.25, 0.7877]], "relaxed_in": "r²SCAN+rVV10", "starting_structure": "a calculated one from the Materials Project"}, "ground_state": {"method": "r²SCAN+rVV10", "program": "our DFT code", "energy_above_hull_meV_per_atom": 6, "magnetic_order": "none"}, "notes_on_the_results": {"notes": ["Charges from +1 to −3 were calculated, in a supercell of 48 atoms whose images lie 12.6 Å apart. There, at one mean-value k-point, away from Γ, VASP relaxed 20 defect structures with PBEsol, and then, with r²SCAN+rVV10, the best at each charge that the defect held. A relaxation stops, often at its first step in the second functional, once it is predicted to gain under 4 meV more in the first or 8 meV in the second, and that gain is counted. One that runs out of steps may have up to 50 meV left. The size correction (after Kumagai and Oba) uses a static permittivity of 9.7 to 19.0 by axis, from our DFT code's perturbation theory with r²SCAN. That functional gives this crystal a direct gap of only 0.08 eV, so the permittivity is a rough one, from a coarse k-mesh that avoids the points of high symmetry.", "VASP then ran HSE06 on three of the defect's structures and on the perfect cell, with the atoms held. Those are the states that were stable in r²SCAN or might become so, and the hybrid hasn't tested any other charge. The valence-band top is the perfect cell's highest level, moved by r²SCAN's step from its k-point to the true top, and the gap of 0.4 eV is HSE06's by our DFT code. Spin–orbit coupling is left out, and may narrow that gap by up to a few tenths of an eV.", "As the Fermi level rises through the gap, the defect's charge goes from +1 to 0. (+1/0) is shallow: no deeper state of its electron was found, and a hydrogen-like model with a calculated band mass of 0.19 free-electron masses binds it by roughly 0.011 eV. No negative state was found to be stable in the gap (though the crossing (+1/−1) lies only 0.23 eV inside the conduction band).", "Counting from the valence-band top, the study from r²SCAN+rVV10's energies, in the same gap, has (+1/0) shallow, about 0.011 eV from the conduction-band bottom by a hydrogen-like model.", "At a charge of +1, it has 4 Cd at 2.39 Å, where Sb had 4 Cd at 2.96 Å and 5 K at 3.55 to 3.65 Å (of which 5 K are now 3.94 to 4.69 Å away), and lies 1.0 Å off the site.", "With so narrow a gap in r²SCAN the bands are far from parabolic, so the band mass is rough, and so is a shallow level's depth. Only the nearest neighbours are listed, so longer bonds may be left out.", "In r²SCAN+rVV10 the crystal's bands meet or nearly do, so its step to the valence-band top is rough.", "The remaining notes are on the crystal's structure and ground state.", "The crystal lies 6 meV per atom above another structure of this formula, one built by analogy with a form of NaCdSb, in space group Pnma.", "In r²SCAN+rVV10, a gap as narrow as this crystal's is often half the real one, or less."]}, "run_times": {"this_property": ["Our DFT code, r²SCAN single point, 2 runs (6 atoms): 9 s (75 k-points) and 17 s (486 k-points) on 4 vCPUs.", "Our DFT code, r²SCAN single point with band energies, 4 runs (6 atoms, 256 k-points): from 11 s (bands at 4 k-points) to 20 s (bands at 126 k-points) on 4 vCPUs (AMD EPYC), summing to 58 s.", "Our DFT code, HSE06 single point with band energies, 6 runs (6 atoms, 72 k-points): from 50 s (bands at 3 k-points) to 77 s (bands at 6 k-points) on 16 vCPUs (AMD EPYC), summing to 6.1 min.", "Our DFT code, r²SCAN single point with band energies (6 atoms, 108 k-points, bands at 4 k-points): 6 s on 4 vCPUs (AMD EPYC).", "Our DFT code, r²SCAN DFPT permittivity and Born charges with their ground state (6 atoms, 75 k-points): 4.0 min on 4 vCPUs (AMD EPYC).", "Our DFT code, r²SCAN DFPT Γ-point phonons with their ground state (6 atoms, 75 k-points): 8.1 min on 4 vCPUs (AMD EPYC).", "pydefect, finite-size charge corrections, 25 runs: 2 to 3 s each on 4 vCPUs, summing to 51 s.", "Its runs, timed or not, include those on the perfect crystal, and the semilocal search for the defect's structures."]}}